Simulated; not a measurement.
{"formula": "Ca3MgAu4", "space_group": "P4/mmm", "property": "relaxed structure and formation energy", "method": {"name": "r²SCAN", "program": "dft", "known_error": "On alloys and other crystals with few anions or none in our tests, it missed measured formation enthalpies by 0.05 eV per atom and volumes by 1.5% on average. Its competing phases and elements may have used any of our builds. Put on one zero, their energies agreed within 0.13 meV per atom in nine of ten, but about one magnetic run in fifty ended in another state."}, "notes": ["A learned potential took the relaxation's first steps, and DFT finished it. No distortion of lower symmetry was looked for, except any that an order of spins or orbitals brings, so the crystal may be unstable against one.", "The values with spin–orbit coupling rest on a further run, with no atom moved. All the others leave it out.", "The hull is built from a list of measured and predicted phases of these elements, in the same method. Most of those were relaxed by a learned potential and then loosely by DFT, which in a few left the potential's cell as it was.", "In our tests the cohesive energies of 22 transition metals missed by 0.4 eV per atom on average, and a compound carries its elements' errors in proportion.", "The states at the Fermi level are averaged over about 0.1 eV.", "A label such as Ca1 counts that element's sites, in the structure's order.", "The formation energy is relative to fcc Ca, hcp Mg and fcc Au.", "Our list of phases has no other structure of this formula, so none was compared."], "values": {"formation_energy_eV_per_atom": -0.755, "energy_above_hull_meV_per_atom": 37, "cohesive_energy_eV_per_atom": 3.46, "band_gap_eV": 0.0, "states_at_fermi_level_per_eV_per_atom": 0.56, "unenhanced_sommerfeld_coefficient_mJ_per_K2_per_mol_of_atoms": 1.33, "density_g_per_cm3": 8.8, "volume_Å3_per_atom": 21.99, "magnetic_order": "none", "formation_energy_with_spin_orbit_eV_per_atom": -0.762, "band_gap_with_spin_orbit_eV": 0.0, "states_at_fermi_level_with_spin_orbit_per_eV_per_atom": 0.49, "dimensions_of_bonding": 3, "is_polar": false, "nearest_neighbours_Å": {"Mg–Au": 2.9, "Ca–Au": 3.11}, "neighbours": {"Ca1": "8 Au at 3.11 Å and 4 Ca at 3.54 Å", "Ca2": "8 Au (4 at 3.11 and 4 at 3.13 Å), 1 Mg at 3.34 Å and 4 Ca at 3.54 Å", "Mg": "8 Au at 2.90 Å and 2 Ca at 3.34 Å", "Au1": "8 Ca at 3.11 Å and 4 Au at 3.54 Å", "Au2": "4 Mg at 2.90 Å, 1 Au at 2.92 Å and 4 Ca at 3.13 Å"}, "shortest_distances_of_other_pairs_Å": {"Mg–Mg": 3.54}, "lowest_mixture_of_other_formulas": [{"formula": "CaAu", "space_group": "P2_1/m", "share_of_atoms": 0.75, "formation_energy_eV_per_atom": -0.853, "structure_is_by_analogy": true}, {"formula": "MgAu", "space_group": "Pm-3m", "share_of_atoms": 0.25, "formation_energy_eV_per_atom": -0.61, "structure_is_from": "the Materials Project"}], "energy_above_that_mixture_meV_per_atom": 37}, "structure": {"cell": {"a": 3.54, "c": 14.042}, "sites": [["Ca", "1a", 0, 0, 0], ["Ca", "2g", 0, 0, 0.2618], ["Mg", "1b", 0, 0, 0.5], ["Au", "2h", 0.5, 0.5, 0.131], ["Au", "2h", 0.5, 0.5, 0.3961]], "relaxed_in": "r²SCAN", "before_relaxation": {"source": "a calculated one from the Alexandria database", "space_group": "P4/mmm", "cell": {"a": 3.555, "c": 14.293}, "sites": [["Ca", "1a", 0, 0, 0], ["Ca", "2g", 0, 0, 0.262], ["Mg", "1b", 0, 0, 0.5], ["Au", "2h", 0.5, 0.5, 0.1307], ["Au", "2h", 0.5, 0.5, 0.3958]]}}, "notes_on_the_results": {"notes": ["The relaxed crystal is itself among the listed phases, one from Alexandria.", "No lower state came from starting with parallel or opposed spins."]}, "run_times": {"relaxation_and_ground_state": ["The learned potential PET-MAD, first guess at the structure, which DFT may not use (8 atoms): 12 s on 4 vCPUs (Intel Xeon).", "r²SCAN single point, 12 runs: from 7 s (8 atoms, 50 k-points, spin-polarised) to 41 s (16 atoms, 98 k-points, spin-polarised, light settings) on 4 vCPUs, summing to 3.6 min.", "r²SCAN single point (16 atoms, 128 k-points, spin-polarised, light settings): 15 s on 16 vCPUs (AMD EPYC).", "r²SCAN relaxation (8 atoms, 256 k-points, 5 steps): 23 s on 4 vCPUs (Intel Xeon).", "r²SCAN single point with band energies (8 atoms, 256 k-points, bands at 141 k-points): 9 s on 16 vCPUs (AMD EPYC).", "r²SCAN single point with density of states (8 atoms, 98 k-points, 784-point k-mesh for the density of states): 16 s on 4 vCPUs (AMD EPYC).", "r²SCAN+SOC single point with density of states (8 atoms, 98 k-points, 784-point k-mesh for the density of states): 20 s on 16 vCPUs (AMD EPYC).", "Together these used 29 vCPU-minutes."]}}